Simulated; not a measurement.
{"formula": "TlZnRuF6", "space_group": "Imma", "property": "effective masses", "method": {"name": "r²SCAN without spin–orbit coupling or phonons, as the bare bands' conductivity masses, averaged over each edge's carriers at 300 K", "program": "The DFT code and BoltzTraP2 26.3.1"}, "notes": ["A carrier's mass is the harmonic mean over directions.", "The distance to the next band is the least at one k-point, among the states within 0.1 eV of the edge.", "Spin–orbit coupling on its heavy atoms can change the masses markedly.", "The moments are held in their order, which a real crystal may have lost at 300 K. Another order, even of nearly the same energy, can halve or double a heavy mass.", "Values are capped at 50 mₑ. A heavier mass is only rough, and the interpolation's noise can make it far too light.", "Coordinates of k are in the reciprocal axes of the conventional cell.", "The remaining notes are on the crystal's structure and ground state.", "The magnetic orders were compared without spin–orbit coupling, which is strong on Ru, and can change which is lowest.", "r²SCAN can choose the wrong magnetic order, or give one to a crystal that really has none."], "caution": "Some of these results are doubtful; see the notes after them.", "values": {"electron_mass_mₑ": 49, "electron_masses_by_direction_mₑ": {"along a": 34, "along c": "over 50", "along b": "over 50"}, "electron_density_of_states_mass_mₑ": 21, "effective_density_of_conduction_states_at_300_K_per_cm3": 2.4e+21, "conduction_bottom_at": "near k = (0, 0.22, 0.47)", "distance_to_the_next_conduction_band_of_its_spin_eV": 1.2, "hole_mass_mₑ": 7.3, "hole_masses_by_direction_mₑ": {"along b": 2.5, "along c": "over 50", "along a": "over 50"}, "hole_density_of_states_mass_mₑ": 14, "effective_density_of_valence_states_at_300_K_per_cm3": 1.3e+21, "valence_top_at": "zone-boundary point k = (0, 0, 1)", "distance_to_the_next_valence_band_of_its_spin_eV": 0.2}, "structure": {"cell": {"a": 7.236, "b": 7.398, "c": 10.476}, "sites": [["Tl", "4e", 0, 0.25, 0.5914], ["Zn", "4c", 0.25, 0.25, 0.25], ["Ru", "4a", 0, 0, 0], ["F", "4e", 0, 0.25, 0.3222], ["F", "4e", 0, 0.25, 0.9194], ["F", "16j", 0.201, 0.0478, 0.1227]], "relaxed_in": "r²SCAN", "starting_structure": "a calculated one from the Alexandria database"}, "ground_state": {"method": "r²SCAN", "program": "dft", "energy_above_hull_meV_per_atom": 44, "magnetic_order": "antiferromagnetic"}, "notes_on_the_results": {"notes": ["The conduction band comes within 0.02 eV of its bottom at a point near k = (0, 0.17, 0.44) too.", "Electrons, whose edge lies at a point near k = (0, 0.22, 0.47): 34.1 mₑ along a, 61 along c and 66 along b, with a harmonic mean of 49.2. Their band comes within 0.02 eV of that edge at a point near k = (0, 0.17, 0.44). Their density-of-states mass, with all bands and valleys, is 20.8 mₑ. At the edge's own wavevector, the next band of its spin lies 1.35 eV higher. Among the states within 0.1 eV of the edge, that vertical distance falls to about 1.20 eV.", "Holes, whose edge lies at the zone-boundary point k = (0, 0, 1): 2.49 mₑ along b, 210 along c and 440 along a, with a harmonic mean of 7.34. Their density-of-states mass, with all bands and valleys, is 13.6 mₑ. At the edge's own wavevector, the next band of its spin lies 0.42 eV lower. Among the states within 0.1 eV of the edge, that vertical distance falls to about 0.20 eV.", "HSE06 puts the conduction bottom at Γ, so the electrons' masses may differ from these.", "The gap of these bands, 0.73 eV, is well under HSE06's, 2.59, so their edges may be other states than the real ones, or have other shapes.", "The remaining notes are on the crystal's structure and ground state.", "Without a U, the gap in r²SCAN of a compound with moments on an open d shell can be several times too narrow."], "on_the_method": {"known_error": "We have no test on magnets or on bands as narrow as its electrons' and holes', whose masses depend strongly on the functional, and whose real carriers often hop as small polarons."}}, "run_times": {"this_property": ["r²SCAN single point with band energies, 5 runs (18 atoms, 5×5×5 k-mesh, spin-polarised): from 23 s (bands at 57 k-points) to 76 s (bands at 320 k-points) on 16 vCPUs (Intel Xeon), summing to 4.1 min.", "BoltzTraP2, band interpolation and Boltzmann transport (18 atoms, 6 bands, 317 irreducible k-points): 7 s on 4 vCPUs (AMD EPYC).", "Together these used 66 vCPU-minutes."]}}